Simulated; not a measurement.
{"property": "capture of carriers at a defect's level", "host": "bulk 2H-WSe₂", "formula": "WSe2", "space_group": "P6_3/mmc", "defect": "Cl on a site of Se", "symbol": "Cl_Se", "level": "(+1/0)", "series": ["Capture at the levels of Cl_Se in bulk 2H-WSe₂", "Capture at the (+1/0) level of Cl_Se in bulk 2H-WSe₂, alone and with a neighbouring defect", "Capture at the (+1/0) level of defects on a site of Se in bulk 2H-WSe₂", "Capture at the (+1/0) level of Cl on an anion's site, in several hosts"], "method": "Every value is calculated by DFT, and not measured, in our plane-wave PAW DFT code. Each is under its method's name: the screened hybrid HSE06; DD-r²SCAN, which is r²SCAN with a share of 1/ε∞ = 0.084 of unscreened exact exchange; the middle-range hybrid HISS; or plain r²SCAN, whose gap is too narrow. The cell has 120 sites, on the measured lattice (Schutte et al., Journal of Solid State Chemistry, 1987, doi:10.1016/0022-4596(87)90057-0), with one mean-value k-point and smooth cutoffs centred on 390 eV (HSE06 and HISS) and 360 eV (DD-r²SCAN and r²SCAN). The defect's runs and the band edges take large frozen cores for Se. Each charge's start came from a search of many sites, shapes and spins in r²SCAN and HSE06, on an earlier build. HSE06 relaxed those starts. To find two states that a downhill path joins, one charge's structure is then given the other charge and relaxed. Each method relaxed both states at those spins, and followed each along the line through the minima, with closed shells kept unpolarised. Lower electronic states were searched for at both minima's structures, and not at the other points. The points take a looser SCF tolerance than the default, which moved a test's energy by under 0.2 meV. Where the carrier leaves its orbital on the defect, the difference of the two curves is extended as a straight line. Levels have Kumagai and Oba's correction (Phys. Rev. B 89, 195205), and count from that method's own band edges. The ions beyond the cell are added, as a second vibration that a point charge displaces, to the relaxation energies, Huang–Rhys factors, light, barriers and cross-sections. Cross-sections follow Alkauskas, Yan and Van de Walle (Phys. Rev. B 90, 075202), on each method's anharmonic curves. All take HSE06's electron–phonon coupling with the bands within 26 meV of the edge, uncorrected for the cell's charge, and a point charge's Sommerfeld factor at HSE06's harmonic mean mass. That analysis is by our own code. There is no spin–orbit coupling, dispersion term, vibrational entropy or narrowing of the gap by vibrations.", "lab_check": {"result": "This kind missed most of the marks that were set before it was compared with measurements. Only its levels passed. The figures are HSE06's, mostly for Si, Ge and GaN, and no gate oxide or silicon nitride was checked.", "levels": "Passed in HSE06 and DD-r²SCAN, and missed in the other two. 55 of 57 were found, and missed by 0.13 eV on average (10% of the gap), and by up to 0.67. DD-r²SCAN's missed by 0.13, HISS's by 0.18 and r²SCAN's by 0.28. Differences within a host missed by 0.14 eV, which is 90% of their mean size, though those over 0.2 eV had the right sign in 93% of pairs. The only three in oxides (Ga₂O₃ and ZnO) were all about 0.4 eV too shallow (34 to 71% of their depth). HSE06's gaps of GaN and AlN are 8% too narrow, and the other hybrids' 5 to 16% too wide. Oxides' gaps may be further off.", "relaxation_energies": "Missed. 20 were too large by 0.17 eV on average (53% of the measured mean), as an offset and not a factor, and the other hybrids' were larger still. In GaN about 0.07 eV of that comes from how the measured ones are defined. Changes within a host were good to 28%, and those over 0.1 eV had the right sign in 96% of pairs. Ten phonon energies were 37% too low, largely as they leave out the ions beyond the cell.", "light": "Missed. All 16 energies were too low, by 0.45 eV on average (17%; DD-r²SCAN's missed by 12% and HISS's by 11%) and by up to 1.3 in ZnO, though changes over 0.2 eV within a host all had the right sign. Ten widths in GaN were within 11% on average, but their order was unreliable.", "cross_sections": "Missed badly. 30 of 44 got a value. The 16 that release under three times their relaxation energy were off by a median factor of 10, and by up to 10⁵. The other 14 were off by a median factor of about 6,000, and by up to 10¹⁰ or more, nearly all too low, as were all 7 at attractive centres.", "barriers": "Missed. The cross-sections' own had a value for only 11, which missed by 0.02 eV on average, or as much as their size. Of the 16 classical barriers on the curves, 8 were under 0.1 eV, and the rest were 0.12 to 2.3 eV. So a high barrier or a small cross-section here doesn't show that the real capture is slow."}, "known_error": "A random sample, of 69 levels of 25 defects, was repeated in HSE06 in a cell about twice as large, at one k-point. In gaps over 2 eV the levels moved by 0.3% of the gap on average, the relaxation energies by 1.5% of their mean and the barriers by 5% of theirs. In narrower gaps those were 1.3%, 7% and 27%, the last mostly in a few cases. Cross-sections typically moved under twofold, but at worst by over 10⁵ (in Ge). By the later, fuller set of those repeats, about one in nine distances between the minima, and one in seven Huang–Rhys factors, moved by 10% or more. Searching 26 crossings in all coordinates changed their barriers by about 20% of their mean, and lowered 5 by over 0.1 eV. In a small cell, VASP's HSE06 repeated 172 sums of the two relaxation energies to 0.3% of their mean in the wider gaps, and to 0.5% in the narrower. In one more it ended in another electronic state, and was 55% higher. A barrier that rests on an extended curve is rough. Searching 61 defects again, with three times the random moves, found a lower state at 7 of their 183 stable charges (4%).", "definitions": "Q is the mass-weighted distance along the straight line from the higher charge's minimum (x = 0) to the lower's (x = 1). A charge's relaxation energy is its energy at the other's structure above its own minimum. Its phonon energy is from the cell's curvature along Q about that minimum, and its Huang–Rhys factor counts the phonons in its relaxation. A barrier on the curves is the least classical energy at which the two states meet, with the carrier at its band's edge. Tunnelling or a crossing off the line can make a real activation energy far lower, and a repulsive centre's field adds to it. Marcus's is (released − λ)²/4λ, for the mean relaxation energy λ, where the two are within twofold. A capture is inverted if it releases more than the final charge's relaxation energy. Light's energies are vertical ones, between the level and that band's edge. They're given where they lie in the gap and both charges keep the carrier on the defect, and don't show that it glows. A width is at half height, for a Gaussian. It takes one vibration along the line for all those in the cell, and so is narrower than they would give wherever soft and stiff ones both take part. A cross-section is for direct capture by many phonons alone, into one final structure, and is the coefficient over √(3kT/m), with the density-of-states mass. It leaves out capture through excited or hydrogen-like states, other vibrations, Auger capture and light, so a real one can be far larger. The carrier is taken to be in its band, though many oxides trap holes by themselves. A host's atom between the sites, with an empty site beside it, has sometimes just swung aside by about 1 Å, with its bonds whole. A small v is a vacancy.", "notes_with_values_in_HSE06_unless_they_name_another_method": ["Some of these results are doubtful; see the notes after them."], "band_gap_eV": {"HSE06": 1.44, "DD-r²SCAN": 1.45, "HISS": 1.54, "r²SCAN": 1.08}, "level_above_valence_band_eV": {"HSE06": 1.23, "DD-r²SCAN": 1.22, "HISS": 1.17}, "distance_between_the_minima_u½Å": {"HSE06": 2.77, "DD-r²SCAN": 2.57, "HISS": 3.03}, "longest_move_of_an_atom_Å": {"HSE06": 0.26, "DD-r²SCAN": 0.24, "HISS": 0.26}, "states": [{"charge": 1, "net_spin_μB": 0, "structure_in_HSE06": "One Cl lies on a 3-fold site of Se, with 3 W at 2.45 Å.", "relaxation_energy_eV": {"HSE06": 0.42, "DD-r²SCAN": 0.36, "HISS": 0.48}, "phonon_energy_meV": {"HSE06": 27, "DD-r²SCAN": 26, "HISS": 27}, "Huang_Rhys_factor": {"HSE06": 16.0, "DD-r²SCAN": 14.0, "HISS": 18.0}}, {"charge": 0, "net_spin_μB": 1, "structure_in_HSE06": "One Cl lies on a 3-fold site of Se, with 3 W at 2.47 to 2.83 Å and 2 Se at 3.13 to 3.14 Å.", "relaxation_is_a_rough_one_from_an_extended_curve_in": "HSE06 and DD-r²SCAN", "relaxation_energy_eV": {"HSE06": 0.21, "DD-r²SCAN": 0.16, "HISS": 0.17}, "phonon_energy_meV": {"HSE06": 15, "DD-r²SCAN": 14, "HISS": 15}, "Huang_Rhys_factor": {"HSE06": 14.0, "DD-r²SCAN": 11.0, "HISS": 11.0}}], "electron_capture": {"reaction": "Cl_Se(+1) + e⁻ → Cl_Se(0)", "centre": "attractive", "energy_released_eV": {"HSE06": 0.2, "DD-r²SCAN": 0.23, "HISS": 0.36}, "barrier_rests_on_an_extended_curve_in": "HSE06, DD-r²SCAN and HISS", "barrier_on_the_curves_eV": {"HSE06": 0.0, "DD-r²SCAN": 0.01, "HISS": 0.06}, "emitted_light_eV": {"HISS": 0.19}, "absorbed_light_that_frees_the_carrier_eV": {"HSE06": 0.63, "DD-r²SCAN": 0.59, "HISS": 0.85}, "doubts_on_the_cross_section": "A value over 9.7e-14 cm² passes what s-wave scattering allows at 300 K, so it only shows that the capture is very fast.", "direct_multiphonon_cross_section_at_300_K_cm²": {"HSE06": 5.3e-13, "DD-r²SCAN": 4.2e-13, "HISS": 1.6e-13}, "its_range_among_the_hybrids_in_decades": 0.5, "in_HSE06": {"coupling_eV_per_u½Å": 0.037, "coupling_taken_at": "Cl_Se(0)", "Sommerfeld_factor_at_300_K": 8.9, "coefficient_at_300_K_cm³_per_s": 9.3e-06, "cross_section_cm²": {"150 K": 1.3e-12, "450 K": 2.9e-13}, "its_activation_energy_near_300_K_eV": -0.04}}, "hole_capture": {"reaction": "Cl_Se(0) + h⁺ → Cl_Se(+1)", "centre": "neutral", "energy_released_eV": {"HSE06": 1.23, "DD-r²SCAN": 1.22, "HISS": 1.17}, "barrier_on_the_curves_eV": {"HSE06": 0.73, "DD-r²SCAN": 0.89, "HISS": 0.41}, "emitted_light_eV": {"HSE06": 0.81, "DD-r²SCAN": 0.86, "HISS": 0.69}, "its_width_at_0_K_eV": {"HSE06": 0.22, "DD-r²SCAN": 0.21, "HISS": 0.22}, "absorbed_light_that_frees_the_carrier_eV": {"HISS": 1.35}, "direct_multiphonon_cross_section_at_300_K_cm²": {"HSE06": 1.8e-24, "DD-r²SCAN": "under 1e-24", "HISS": 2.1e-21}, "in_HSE06": {"coupling_eV_per_u½Å": 0.0041, "coupling_taken_at": "Cl_Se(0)", "Sommerfeld_factor_at_300_K": 1.0, "coefficient_at_300_K_cm³_per_s": 2.4e-17, "cross_section_cm²": {"150 K": "under 1e-24", "450 K": 2.5e-22}}}, "agreement_between_methods": {"the_level_lies": {"in the gap's upper half": "HSE06, DD-r²SCAN and HISS"}, "the_lower_barrier_on_the_curves_is": {"the electron's": "HSE06, DD-r²SCAN and HISS"}, "the_electron's_capture_is": {"not inverted": "HSE06", "inverted": "DD-r²SCAN and HISS"}, "the_hole's_capture_is": {"inverted": "HSE06, DD-r²SCAN and HISS"}, "range_of_λ_among_the_hybrids_as_percent_of_its_mean": 23}, "atoms_in_HSE06": {"orbital_that_takes_the_carrier": "By Löwdin's projections at x = 0.5 and one k-point, which can make like atoms differ, it has 41% on W2 (mostly d), 8% on Cl1 (mostly p), 8% on W1 (mostly d) and 7% on W3 (mostly d), and 10% on the half of the atoms that is furthest from the defect.", "bonds_and_near_distances_that_change_most_Å_from_+1_to_0": ["W2–Cl1 2.452 → 2.830", "Se1–W2 2.519 → 2.487", "W2–Se9 2.507 → 2.485", "W2–Se8 2.507 → 2.485", "W1–Cl1 2.452 → 2.468", "W3–Cl1 2.452 → 2.468"], "columns": "atom | place at x = 0, in Å from the defect's middle | move to x = 1, in Å | moments at x = 0 and 1, in μB | Bader charges likewise", "nearest_atoms": ["Cl1 | 0.00 0.00 0.00 | 0.00 -0.19 0.17 | 0.00 0.10 | -0.58 -0.60", "W1 | 1.65 -0.95 -1.55 | -0.01 0.00 0.03 | 0.00 0.07 | 1.20 1.19", "W2 | 0.00 1.90 -1.55 | 0.00 0.07 -0.10 | 0.00 0.65 | 1.20 1.15", "W3 | -1.65 -0.95 -1.55 | 0.01 0.00 0.04 | 0.00 0.07 | 1.20 1.19", "Se1 | 0.00 0.00 -3.20 | 0.00 0.01 0.03 | 0.00 0.00 | -0.56 -0.62", "Se2 | 1.64 2.84 0.12 | -0.02 -0.01 -0.03 | 0.00 0.01 | -0.57 -0.60", "Se3 | 1.64 -2.84 0.12 | 0.01 -0.02 0.01 | 0.00 0.00 | -0.57 -0.57", "Se4 | -3.28 0.00 0.12 | 0.00 0.01 0.01 | 0.00 0.01 | -0.57 -0.59", "Se5 | -1.64 2.84 0.12 | 0.02 -0.01 -0.03 | 0.00 0.01 | -0.57 -0.60", "Se6 | 3.28 0.00 0.12 | 0.00 0.01 0.01 | 0.00 0.01 | -0.57 -0.59", "Se7 | -1.64 -2.84 0.12 | -0.01 -0.02 0.01 | 0.00 0.00 | -0.57 -0.57", "Se8 | 1.63 2.85 -3.20 | 0.04 0.03 -0.05 | 0.00 0.02 | -0.56 -0.58", "Se9 | -1.63 2.85 -3.20 | -0.04 0.02 -0.05 | 0.00 0.02 | -0.56 -0.58"]}, "curves_in_HSE06": {"columns": "x | Q in u½Å | the cell's energy in eV above its own minimum, of Cl_Se(+1) | of Cl_Se(0). Brackets mark a point that the curve leaves out, as one charge's electrons are changing their state there or before it, and a dash one that wasn't obtained.", "points": ["-1.36 | -3.77 | 2.669 | –", "-1.09 | -3.02 | 1.459 | –", "-0.79 | -2.20 | 0.653 | –", "-0.50 | -1.39 | 0.221 | (0.337)", "0.00 | 0.00 | 0.000 | (0.101)", "0.25 | 0.69 | 0.037 | (0.075)", "0.50 | 1.39 | 0.131 | 0.041", "0.75 | 2.08 | 0.264 | 0.011", "1.00 | 2.77 | 0.422 | 0.000", "1.89 | 5.24 | 1.095 | 0.169", "2.67 | 7.40 | 1.784 | 0.598", "3.56 | 9.87 | 2.718 | 1.386", "4.55 | 12.61 | (3.966) | 2.572"]}, "host_crystal": {"primitive_cell_Å": ["3.2820 0.0000 0.0000", "-1.6410 2.8423 0.0000", "0.0000 0.0000 12.9600"], "supercell_matrix": [[0, -4, 0], [1, 0, 1], [-5, -3, 0]], "nearest_image_Å": 13.1, "means_over_directions_in_r²SCAN": {"optical_permittivity": 11.97, "static_permittivity": 12.1, "mean_longitudinal_optical_phonon_meV": 32}, "masses_of_one_band_and_valley_in_HSE06": {"electron": {"density_of_states": 0.44, "harmonic_mean": 0.44}, "hole": {"density_of_states": 0.75, "harmonic_mean": 0.74}}}, "notes_on_the_results": {"notes_with_values_in_HSE06_unless_they_name_another_method": ["In HISS the carrier changes its orbital on the defect between the minima. The curves keep to one orbital, so barriers beyond that change are less sure.", "In r²SCAN a carrier spread over the cell on relaxing, so there are no values."]}, "run_times": ["HSE06 relaxation and search for lower electronic states in our DFT code, 3 runs (120 atoms): 24 to 32 s each on one H100.", "HSE06 in our DFT code: both charges' relaxations, the points of both curves, and the searches for lower electronic states (120 atoms): 228 s on one H100.", "HSE06 relaxation of the perfect supercell, and band edges in the primitive cell, in our DFT code (120 atoms): 23 s on one H100.", "HSE06 electron–phonon couplings with the band edges in our DFT code (120 atoms): 98 s on one H100.", "DD-r²SCAN in our DFT code: both charges' relaxations, the points of both curves, and the searches for lower electronic states (120 atoms): 171 s on one H100.", "DD-r²SCAN relaxation of the perfect supercell, and band edges in the primitive cell, in our DFT code (120 atoms): 22 s on one H100.", "HISS in our DFT code: both charges' relaxations, the points of both curves, and the searches for lower electronic states (120 atoms): 220 s on one H100.", "HISS relaxation of the perfect supercell, and band edges in the primitive cell, in our DFT code (120 atoms): 26 s on one H100.", "r²SCAN in our DFT code: both charges' relaxations, the points of both curves, and the searches for lower electronic states (120 atoms): 638 s on 32 vCPUs (AMD EPYC 9755).", "r²SCAN relaxation of the perfect supercell, and band edges in the primitive cell, in our DFT code (120 atoms): 14 s on 32 vCPUs (AMD EPYC 9755)."]}